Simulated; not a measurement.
{"formula": "VCoNiPt", "space_group": "Pmmm", "property": "magnetocrystalline anisotropy and orbital moments", "method": {"name": "r²SCAN with spin–orbit coupling, in the projected form, by second variation, summed by tetrahedra", "program": "dft", "known_error": "On 20 ferromagnetic metals in our tests, given their measured structures and orders, it had the measured easy direction for 16 and the anisotropy constant within a factor of two for 10, but another order can reverse its sign. r²SCAN has no unique form for spins that can tilt. On 60 random magnets with small cells, in the DFT code but with smearing, older PAW data and coarser k-meshes, the spin–orbit part in its multicollinear form, which we trust less, differed from the projected form's by a median of 21%, and had the other sign for 6. In the projected form, second variation came within 10% of self-consistent runs for 56 of the 58 of those that had both."}, "notes": ["In the calculated order, spins are opposed in all of the Co–V pairs at 2.57 Å and in none of the Co–Co pairs at 3.63 Å. The real crystal's pattern can be another.", "With so heavy an element, second variation can be a third off a self-consistent result.", "The anisotropy is for 0 K, and includes the dipolar energy. We haven't tested the orbital moments against measurements.", "The remaining notes are on the crystal's structure and ground state.", "r²SCAN puts the magnetic metals Cr, Fe and Co too low in energy beside many of their compounds, so one that has been made can seem unstable, most of all where that element is among its competing phases.", "r²SCAN can give a metal moments that are too large, or that the real one lacks, and can choose the wrong order."], "structure": {"cell": {"a": 3.628, "b": 3.637, "c": 3.766}, "sites": [["V", "1a", 0, 0, 0], ["Co", "1f", 0.5, 0.5, 0], ["Ni", "1d", 0.5, 0, 0.5], ["Pt", "1g", 0, 0.5, 0.5]], "relaxed_in": "r²SCAN", "starting_structure": "a calculated one from the Alexandria database"}, "values": {"anisotropy_constant_MJ_per_m3": 0.76, "anisotropy_energy_meV_per_magnetic_atom": 0.12, "easy_axis": "c", "hard_axis": "a", "direction_is_clear_of_the_k_point_error": true, "orbital_moments_μB": {"spins along c": {"V": -0.022, "Co": 0.076, "Ni": -0.003, "Pt": 0.052}, "spins along b": {"V": -0.018, "Co": 0.031, "Ni": 0.009, "Pt": 0.04}}}, "ground_state": {"method": "r²SCAN", "program": "dft", "energy_above_hull_meV_per_atom": 75, "magnetic_order": "ferrimagnetic"}, "notes_on_the_results": {"notes": ["Spin–orbit coupling is added to the collinear state by second variation. In r²SCAN the spin moments within atomic spheres are V 1.59, Co −1.50, Ni −0.29, Pt −0.09 μB. The magnetic atoms are taken to be those of V and Co.", "The easiest direction is c. Spins along b cost 0.118 meV per magnetic atom more, and along a, the hardest, 0.258. The barrier between the first two is K = 0.76 MJ/m³, to within about 0.06 from the k-points and how they are summed.", "In meV per magnetic atom, the energy along b less that along c is made of +0.109 from spin–orbit coupling in second variation with smearing, −0.007 from removing the smearing and +0.016 from the dipolar fields between the atoms (without a sample's shape). Half the change in each element's spin–orbit energy is V −0.016, Co +0.231, Ni +0.047, Pt −0.197. That splits what two elements cause together equally between them, and would add up to the first part if second order were exact.", "Orbital moments are means over a site's atoms, projected on orthogonalised (Löwdin) atomic orbitals, in second variation, and positive where parallel to the atom's spin.", "The dipolar part is summed over the spin density of the run without spin–orbit coupling. It leaves out each atom's field on itself, taking an atom to be all the points that lie nearest to it.", "In its projected form, r²SCAN sees the spin density only along the direction that is being tested, so a tilt of the spins away from that direction has no exchange field.", "The finest k-mesh has 23,328 points. The directions' energies are summed on it by tetrahedra, which have no smearing but converge more slowly with the k-mesh. The density, the spin and orbital moments and the elements' shares have a Gaussian smearing of 0.1 eV. The PAW data and the cutoff, of 627 eV, are the defaults of the DFT code."]}, "run_times": {"this_property": ["r²SCAN single point (4 atoms, 864 k-points, spin-polarised): 18 s on 4 vCPUs (Intel Xeon).", "NumPy and SciPy, dipolar sum over the spin density: 1 s on 4 vCPUs (Intel Xeon).", "r²SCAN single point with force-theorem magnetic anisotropy, continued from the converged state, 2 runs (4 atoms, 864 k-points, spin-polarised): 2.0 min (6,912-point k-mesh for the non-self-consistent bands) and 4.6 min (23,328-point k-mesh for the non-self-consistent bands) on 4 vCPUs (Intel Xeon).", "Together these used 28 vCPU-minutes."]}}